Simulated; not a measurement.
{"formula": "WCrNi14", "space_group": "P4/mmm", "property": "magnetocrystalline anisotropy and orbital moments", "method": {"name": "r²SCAN with spin–orbit coupling, in the projected form, by second variation, summed by tetrahedra", "program": "dft", "known_error": "On 20 ferromagnetic metals in our tests, given their measured structures and orders, it had the measured easy direction for 16 and the anisotropy constant within a factor of two for 10, but another order can reverse its sign. r²SCAN has no unique form for spins that can tilt. On 60 random magnets with small cells, in the DFT code but with smearing, older PAW data and coarser k-meshes, the spin–orbit part in its multicollinear form, which we trust less, differed from the projected form's by a median of 21%, and had the other sign for 6. In the projected form, second variation came within 10% of self-consistent runs for 56 of the 58 of those that had both."}, "notes": ["With so heavy an element, second variation can be a third off a self-consistent result.", "The anisotropy is for 0 K, and includes the dipolar energy. We haven't tested the orbital moments against measurements.", "The remaining notes are on the crystal's structure and ground state.", "r²SCAN puts the magnetic metals Cr, Fe and Co too low in energy beside many of their compounds, so one that has been made can seem unstable, most of all where that element is among its competing phases.", "r²SCAN can give a metal moments that are too large, or that the real one lacks, and can choose the wrong order."], "caution": "The crystal's structure or ground state is in some doubt; see the notes after the results.", "values": {"anisotropy_constant_MJ_per_m3": -1.47, "anisotropy_energy_meV_per_magnetic_atom": -0.32, "easy_plane_at_right_angles_to": "c", "direction_is_clear_of_the_k_point_error": true, "spin_magnetisation_T": 0.19, "orbital_moments_μB": {"spins along c": {"W": 0.003, "Cr": 0.009, "Ni1": 0.071, "Ni2": 0.068, "Ni3": 0.044, "Ni4": 0.0, "Ni5": 0.032}, "spins along a": {"W": -0.001, "Cr": 0.013, "Ni1": 0.069, "Ni2": 0.065, "Ni3": 0.05, "Ni4": 0.005, "Ni5": 0.027}}}, "structure": {"cell": {"a": 4.991, "c": 7.014}, "sites": [["W", "1a", 0, 0, 0], ["Cr", "1c", 0.5, 0.5, 0], ["Ni", "1b", 0, 0, 0.5], ["Ni", "1d", 0.5, 0.5, 0.5], ["Ni", "2e", 0, 0.5, 0.5], ["Ni", "2f", 0, 0.5, 0], ["Ni", "8r", 0.25, 0.25, 0.2543]], "relaxed_in": "r²SCAN", "starting_structure": "a calculated one from the Alexandria database"}, "ground_state": {"method": "r²SCAN", "program": "dft", "energy_above_hull_meV_per_atom": 36, "magnetic_order": "ferrimagnetic", "kind_of_order_is_decided_in_this_method": false}, "notes_on_the_results": {"notes": ["In the calculated order, spins are parallel out to 2.50 Å, and opposed in all of the Cr–Ni2 pairs at 3.51 Å and in none of the Ni1–Ni2 pairs at 3.53 Å. That leaves out the Ni atoms with smaller moments. An element's sites are numbered as they come in the structure. The real crystal's pattern can be another.", "Spin–orbit coupling is added to the collinear state by second variation. In r²SCAN the spin moments within atomic spheres are W −0.03, Cr −2.65, Ni1 0.94, Ni2 0.79, Ni3 0.73, Ni5 0.37 μB. The magnetic atoms are taken to be those of Cr, Ni1, Ni2 and Ni3.", "The spins lie in the plane at right angles to c. Along c they cost 0.320 meV per magnetic atom more, so K = −1.47 MJ/m³, to within about 0.28 from the k-points and how they are summed.", "In meV per magnetic atom, the energy along a less that along c is made of −0.182 from spin–orbit coupling in second variation with smearing, −0.121 from removing the smearing and −0.017 from the dipolar fields between the atoms (without a sample's shape). Half the change in each element's spin–orbit energy is W −0.200, Cr +0.000, Ni +0.052. That splits what two elements cause together equally between them, and would add up to the first part if second order were exact. The shares leave out what removing the smearing adds, so they are at best a rough guide to which element causes the anisotropy.", "Orbital moments are means over a site's atoms, projected on orthogonalised (Löwdin) atomic orbitals, in second variation, and positive where parallel to the atom's spin.", "The anisotropy field 2|K|/M would be 19.8 T, but no field, magnetic hardness or energy product is given as a value where μ₀M is under 0.2 T.", "The dipolar part is summed over the spin density of the run without spin–orbit coupling. It leaves out each atom's field on itself, taking an atom to be all the points that lie nearest to it.", "In its projected form, r²SCAN sees the spin density only along the direction that is being tested, so a tilt of the spins away from that direction has no exchange field.", "The finest k-mesh has 5,832 points. The directions' energies are summed on it by tetrahedra, which have no smearing but converge more slowly with the k-mesh. The density, the spin and orbital moments and the elements' shares have a Gaussian smearing of 0.1 eV. The PAW data and the cutoff, of 528 eV, are the defaults of the DFT code.", "The remaining notes are on the crystal's structure and ground state.", "The magnetic order is undecided, since the lowest states are too close to rank with confidence."]}, "run_times": {"this_property": ["r²SCAN single point (16 atoms, 216 k-points, spin-polarised): 30 s on 8 vCPUs (Intel Xeon).", "NumPy and SciPy, dipolar sum over the spin density: 7 s on 8 vCPUs (Intel Xeon).", "r²SCAN single point with force-theorem magnetic anisotropy, continued from the converged state, 2 runs (16 atoms, 216 k-points, spin-polarised): 4.8 min (1,728-point k-mesh for the non-self-consistent bands) and 9.8 min (5,832-point k-mesh for the non-self-consistent bands) on 8 vCPUs (Intel Xeon).", "Together these used 2.0 vCPU-hours."]}}